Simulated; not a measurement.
{"formula": "Pt12Ga3Sn", "space_group": "P4/mmm", "property": "orbital make-up of the electronic states", "method": {"name": "r²SCAN, with Löwdin's projections of the states", "program": "our DFT code", "known_error": "In our tests on 61 crystals, our DFT code and VASP agreed within 0.05 eV on a centre and 1 point on a share nine times in ten, but another choice of orbitals often changes a share by 10 to 60% of itself, and typically moves a centre by 0.1 eV, or by 0.3 for an early metal's d and 0.7 for a metal's p."}, "notes": ["Our DFT code projects the states on free atoms' orbitals, made orthogonal by Löwdin's method, and our own script averages over energy, so counts and shares are approximate.", "A shell's centre is the mean energy of the middle 80% of its filled states, over all its element's atoms, and its marks are the means around their 10% and 90% points. Its count includes its share of the bonds, so a formally empty shell has one too.", "Energies are from the Fermi level, and states are counted down to −12 eV, or −17 for Ga 4s, Ga 4p, Sn 5s and Sn 5p. A shell may have gaps between its marks, so its centre is a mean and needn't be a level. Weight in a distant band can pull a mark far out, and the centre too.", "Densities of states are of both spins, and are converged to about 5%, except beside narrow peaks and in dips. Those at the Fermi level are averaged over about 0.1 eV, so beside a steep edge they take in its tail.", "The rest of the states lies in shells that aren't named, such as most elements' outer s, or in no orbital, as between the atoms. Most metals' empty p shells aren't projected on, so their neighbours' counts and shares take in part of that weight.", "These states are calculated without spin–orbit coupling, which would split Pt 5d and Sn 5p."], "values": {"filled_shells": {"Pt 5d": {"electrons_per_atom": 8.9, "centre_eV": -3.41, "lower_mark_eV": -6.0, "upper_mark_eV": -1.1}, "Ga 4s": {"electrons_per_atom": 1.3, "centre_eV": -6.63, "lower_mark_eV": -9.6, "upper_mark_eV": -0.6}, "Ga 4p": {"electrons_per_atom": 2.1, "centre_eV": -4.92, "lower_mark_eV": -7.8, "upper_mark_eV": -1.7}, "Sn 5s": {"electrons_per_atom": 1.5, "centre_eV": -7.86, "lower_mark_eV": -10.7, "upper_mark_eV": -0.8}, "Sn 5p": {"electrons_per_atom": 2.5, "centre_eV": -5.28, "lower_mark_eV": -7.8, "upper_mark_eV": -1.9}}, "states_at_the_fermi_level_per_eV_per_atom": 0.55, "mean_states_per_eV_per_atom_in_ranges_from_the_fermi_level": {"−1.5 to 0 eV": 0.84, "−0.3 to 0 eV": 0.63, "0 to 0.3 eV": 0.43, "0 to 1.5 eV": 0.27}, "shares_at_the_fermi_level_percent": {"Pt 5d": 97, "Ga 4p": 1, "Ga 4s": 1, "the rest": 1}, "states_at_the_fermi_level_per_eV_per_atom_of_its_element": {"Pt 5d": 0.71, "Ga 4s": 0.02, "Ga 4p": 0.021, "Sn 5s": 0.007, "Sn 5p": 0.023}}, "structure": {"cell": {"a": 3.937, "c": 15.754}, "sites": [["Pt", "1a", 0, 0, 0], ["Pt", "1b", 0, 0, 0.5], ["Pt", "2g", 0, 0, 0.2461], ["Pt", "4i", 0, 0.5, 0.123], ["Pt", "4i", 0, 0.5, 0.3684], ["Ga", "1c", 0.5, 0.5, 0], ["Ga", "2h", 0.5, 0.5, 0.2443], ["Sn", "1d", 0.5, 0.5, 0.5]], "relaxed_in": "r²SCAN", "starting_structure": "a calculated one from the Alexandria database"}, "ground_state": {"method": "r²SCAN", "program": "our DFT code", "energy_above_hull_meV_per_atom": 12, "magnetic_order": "none"}, "notes_on_the_results": {"notes": ["Within 1.5 eV of the Fermi level the density of states, per eV and atom and averaged over about 0.1 eV, is highest (1.41) at the lower end of that range. Within 1.5 eV of the Fermi level it is lowest (0.087) at +0.70 eV."]}, "run_times": {"this_property": ["Our DFT code, r²SCAN single point with density of states (16 atoms, 243 k-points, 1,445-point k-mesh for the density of states): 41 s on 16 vCPUs (Intel Xeon)."]}}